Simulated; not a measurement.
{"formula": "BOF", "space_group": "Cm", "property": "band gap", "method": {"name": "HSE06, without phonons or spin–orbit coupling, but for the values that name the coupling", "program": "dft"}, "notes": ["Coordinates of k are in the reciprocal axes of the conventional cell."], "structure": {"cell": {"a": 7.909, "b": 2.399, "c": 3.489, "beta": 95.72}, "sites": [["B", "2a", 0, 0, 0], ["O", "2a", 0.435, 0, 0.8631], ["F", "2a", 0.1293, 0, 0.2742]], "relaxed_in": "r²SCAN+rVV10", "starting_structure": "a calculated one from the Alexandria database"}, "values": {"band_gap_eV": 9.0, "gap_type": "direct", "valence_top_at": "zone-boundary point k = (0.5, 0.5, 0)", "conduction_bottom_at": "zone-boundary point k = (0.5, 0.5, 0)", "least_direct_gap_eV": 9.0, "band_gap_with_spin_orbit_eV": 9.0}, "ground_state": {"method": "r²SCAN+rVV10", "program": "dft", "energy_above_hull_meV_per_atom": 81, "band_gap_eV": 7.89, "magnetic_order": "none"}, "notes_on_the_results": {"notes": ["Spin–orbit coupling doesn't change the gap in r²SCAN on this structure, and so is taken not to change HSE06's.", "The remaining notes are on the crystal's structure and ground state.", "The crystal lies 81 meV per atom above another structure of this formula, one from our own calculations in space group Pbca, whose strongest bonds, judged by their lengths, form layers."], "on_the_method": {"known_error": "In our tests on 19 crystals other than halides to which it gave over 6 eV, HSE06 missed the measured gap, mostly an edge of absorption, by 0.65 eV on average, and was usually too narrow."}}, "run_times": {"this_property": ["HSE06 single point with band energies (3 atoms, 162 k-points, bands at 7 k-points): 6 s on 16 vCPUs (AMD EPYC).", "r²SCAN single point, 2 runs (3 atoms): 5 s (288 k-points) and 9 s (1,200 k-points) on 4 vCPUs (AMD EPYC).", "r²SCAN single point with band energies, 2 runs (3 atoms, 288 k-points): 5 s (bands at 8 k-points) and 7 s (bands at 414 k-points) on 4 vCPUs (AMD EPYC).", "r²SCAN+SOC single point with band energies (3 atoms, 288 k-points, with a search for the band edges over many further k-points): 10 s on 4 vCPUs (AMD EPYC).", "Together these used 4.0 vCPU-minutes.", "Of these, the runs added for a study of the band edges with spin–orbit coupling (methods run: r²SCAN, r²SCAN+SOC) used 2.4 vCPU-minutes.", "A calculation may also rest on runs that weren't added for it."]}}